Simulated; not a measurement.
{"formula": "Ba10Sb4O3", "space_group": "I4/mmm", "property": "Bader charges", "method": {"name": "r²SCAN+rVV10, with Bader's analysis of the density", "program": "our DFT code", "known_error": "In our tests on over 100 crystals, our DFT code's and VASP's mean charges of an element differed by 0.01 e in the median, and by about 0.3 e at most, in perchlorates, where our DFT code's match a calculation with all the electrons."}, "notes": ["Sites are numbered by element in the order of the structure's list, and are given only where an element's atoms differ by 0.05 e or more.", "A Bader charge is not an oxidation state: in a salt it's usually smaller, and in an alloy it also counts how the atoms share the space.", "Our own script averages the atoms' charges, and gives any maximum of the density on a bond between two like atoms of a non-metal or metalloid to those atoms.", "Electrons between the atoms, as in an electride, count as an atom's unless the density has a maximum there.", "The values leave out spin–orbit coupling."], "structure": {"cell": {"a": 5.332, "c": 39.466}, "sites": [["Ba", "4c", 0, 0.5, 0], ["Ba", "4e", 0, 0, 0.0683], ["Ba", "4e", 0, 0, 0.2136], ["Ba", "8g", 0, 0.5, 0.1374], ["Sb", "4e", 0, 0, 0.302], ["Sb", "4e", 0, 0, 0.4321], ["O", "2a", 0, 0, 0], ["O", "4e", 0, 0, 0.1379]], "relaxed_in": "r²SCAN+rVV10", "starting_structure": "a calculated one from the Alexandria database"}, "values": {"mean_charges_e": {"Ba": 1.23, "Sb": -1.95, "O": -1.49}, "charges_of_unlike_sites_e": {"Ba1": 1.16, "Ba2": 1.17, "Ba3": 1.32, "Ba4": 1.24}, "mean_basin_volumes_Å3": {"Ba": 28.8, "Sb": 56.3, "O": 15.9}}, "ground_state": {"method": "r²SCAN+rVV10", "program": "our DFT code", "energy_above_hull_meV_per_atom": 21, "magnetic_order": "none"}, "run_times": {"this_property": ["Our DFT code, r²SCAN+rVV10 single point with Bader charges (17 atoms, 200 k-points): 24 s on 16 vCPUs (AMD EPYC)."]}}